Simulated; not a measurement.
{"series": "Ge adatoms on faces of Rh", "what_changes": "the face", "about": "These values are gathered from the members' own records, and the series may have further members that aren't given here. A pair of members is compared in the methods that have both. The methods disagree on it if two put it in opposite orders, each by more than any stated margin, and it's otherwise too close to tell if one is within that margin. Signs are counted likewise. A percentage is null where the mean size is within the margin. Agreement between methods doesn't show that they're right.", "quantities": [{"quantity": "barrier for hopping, in the easiest direction, in eV", "methods_and_checks": ["Plane-wave PAW in the DFT code. Sites and paths were searched on a learned potential that was corrected to each member's first method, and were converged in every semilocal one, while any hybrid's values are single points. A barrier for hopping is the highest saddle on the lowest route that was found from the adatom's lowest site to a copy of it, less that site's energy. On flat faces, mostly of metals, r²SCAN+rVV10's barriers have a median error of 26% against 87 measurements, which misses our mark of 20%."], "members": [{"member": "Rh(100)", "note": "Its own record lists a doubt.", "r²SCAN+rVV10": 1.003, "PBEsol": 1.0, "RPBE": 0.846}, {"member": "Rh(110)", "note": "Its own record lists a doubt.", "PBEsol": 0.361, "r²SCAN+rVV10": 0.3, "RPBE": 0.294}, {"member": "Rh(111)", "note": "Its own record lists a doubt.", "PBEsol": 0.212, "r²SCAN+rVV10": 0.23, "RPBE": 0.191}], "agreement": {"margin": 0.02, "all methods": {"on_each_member's_sign": {"agree": 3, "disagree": 0}, "on_each_pair's_order": {"agree": 3, "disagree": 0}}, "PBEsol against r²SCAN+rVV10": {"on_each_member's_sign": {"agree": 3, "disagree": 0}, "on_each_pair's_order": {"agree": 3, "disagree": 0}, "mean_difference": 0.0133, "mean_absolute_difference_as_percent_of_the_mean_size": 5.3, "mean_absolute_difference_in_changes_between_members_as_percent_of_their_mean_size": 10.2}, "RPBE against r²SCAN+rVV10": {"on_each_member's_sign": {"agree": 3, "disagree": 0}, "on_each_pair's_order": {"agree": 3, "disagree": 0}, "mean_difference": -0.0673, "mean_absolute_difference_as_percent_of_the_mean_size": 13.2, "mean_absolute_difference_in_changes_between_members_as_percent_of_their_mean_size": 19.5}}}, {"quantity": "barrier for exchange with a surface atom, in eV", "methods_and_checks": ["Plane-wave PAW in the DFT code. Sites and paths were searched on a learned potential that was corrected to each member's first method, and were converged in every semilocal one, while any hybrid's values are single points. In an exchange the adatom takes a surface atom's place, and that atom becomes the adatom. On flat faces, mostly of metals, r²SCAN+rVV10's barriers have a median error of 26% against 87 measurements, which misses our mark of 20%."], "members": [{"member": "Rh(100)", "note": "Its own record lists a doubt.", "r²SCAN+rVV10": 1.26, "PBEsol": 1.402, "RPBE": 1.137}, {"member": "Rh(110)", "note": "Its own record lists a doubt.", "PBEsol": 0.916, "r²SCAN+rVV10": 0.742, "RPBE": 0.745}], "agreement": {"margin": 0.02, "all methods": {"on_each_member's_sign": {"agree": 2, "disagree": 0}, "on_each_pair's_order": {"agree": 1, "disagree": 0}}, "PBEsol against r²SCAN+rVV10": {"on_each_member's_sign": {"agree": 2, "disagree": 0}, "on_each_pair's_order": {"agree": 1, "disagree": 0}, "mean_difference": 0.158, "mean_absolute_difference_as_percent_of_the_mean_size": 15.8, "mean_absolute_difference_in_changes_between_members_as_percent_of_their_mean_size": 6.2}, "RPBE against r²SCAN+rVV10": {"on_each_member's_sign": {"agree": 2, "disagree": 0}, "on_each_pair's_order": {"agree": 1, "disagree": 0}, "mean_difference": -0.06, "mean_absolute_difference_as_percent_of_the_mean_size": 6.3, "mean_absolute_difference_in_changes_between_members_as_percent_of_their_mean_size": 24.3}}}, {"quantity": "adsorption energy, in eV", "methods_and_checks": ["Plane-wave PAW in the DFT code. Sites and paths were searched on a learned potential that was corrected to each member's first method, and were converged in every semilocal one, while any hybrid's values are single points. An adsorption energy is from the clean slab and the free atom, and is negative where the atom binds. Against 26 measured adsorption energies of metal atoms, nearly all on metals, r²SCAN+rVV10's median error is 26% (0.53 eV; always guessing the measured median gives 15%), and it binds too strongly in 21. That misses our mark of 10%."], "members": [{"member": "Rh(100)", "note": "Its own record lists a doubt.", "r²SCAN+rVV10": -6.158, "PBEsol": -6.248, "RPBE": -5.181}, {"member": "Rh(110)", "note": "Its own record lists a doubt.", "PBEsol": -6.267, "r²SCAN+rVV10": -5.991, "RPBE": -5.14}, {"member": "Rh(111)", "note": "Its own record lists a doubt.", "PBEsol": -5.519, "r²SCAN+rVV10": -5.392, "RPBE": -4.568}], "agreement": {"margin": 0.02, "all methods": {"on_each_member's_sign": {"agree": 3, "disagree": 0}, "on_each_pair's_order": {"agree": 2, "disagree": 0, "too_close_to_tell": 1}}, "PBEsol against r²SCAN+rVV10": {"on_each_member's_sign": {"agree": 3, "disagree": 0}, "on_each_pair's_order": {"agree": 2, "disagree": 0, "too_close_to_tell": 1}, "mean_difference": -0.164, "mean_absolute_difference_as_percent_of_the_mean_size": 2.8, "mean_absolute_difference_in_changes_between_members_as_percent_of_their_mean_size": 24.3}, "RPBE against r²SCAN+rVV10": {"on_each_member's_sign": {"agree": 3, "disagree": 0}, "on_each_pair's_order": {"agree": 3, "disagree": 0}, "mean_difference": 0.884, "mean_absolute_difference_as_percent_of_the_mean_size": 15.1, "mean_absolute_difference_in_changes_between_members_as_percent_of_their_mean_size": 20.0}}}]}